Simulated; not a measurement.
{"formula": "C8H18N2NiO6", "space_group": "P2_1", "property": "electric field gradients and quadrupole couplings", "method": {"name": "r²SCAN+rVV10", "program": "our DFT code", "known_error": "In our tests on 74 crystals, none a known magnet or with a U, 83 quadrupole couplings lay typically 10% from the measured ones, but small ones can be far off, and in four salts with nearly degenerate d orbitals Fe's Mössbauer splittings were mostly 1.6 to 3 times too large."}, "notes": ["The gradients are for atoms at rest. Vzz is the tensor's principal value of largest size. A coupling is the size of eQVzz/h, for the isotope's tabulated quadrupole moment Q (Stone, IAEA, INDC(NDS)-0833, 2021). A site's number counts its element's sites in the structure's order.", "The gradient at Ni is less sure than the known error says. In our repeats of gradients over 0.3 × 10²¹ V/m² that passed our other checks, our DFT code's and VASP's sizes differed by over a quarter at 17 of 48 sites of Ni and 12 of 44 of Ir, against 4% of all others.", "The gradients are those of the magnetic state, whose order, uneven filling of the orbitals or slight distortion can give a site a gradient or an asymmetry that the structure's symmetry forbids. Where it makes a site's atoms differ, the largest is given. An NQR line leaves out the hyperfine field of that order, which would split it.", "Our tests had no ²H, and no ¹⁴N in a molecule. Where water or a CH₃, NH₃ or NH₄ group turns, a measured coupling is an average, and can be far smaller.", "The remaining notes are on the crystal's structure and ground state.", "Without a U, the gap in r²SCAN+rVV10 of a compound with moments on an open d shell can be several times too narrow.", "r²SCAN+rVV10 can choose the wrong magnetic order, or give one to a crystal that really has none."], "caution": "Some of these results are doubtful; see the notes after them.", "structure": {"cell": {"a": 7.469, "b": 9.045, "c": 8.173, "beta": 100.73}, "sites": [["N", "2a", 0.0363, 0.0029, 0.1447], ["N", "2a", 0.3292, 0.904, 0.3951], ["H", "2a", 0.0518, 0.6193, 0.6572], ["H", "2a", 0.0097, 0.082, 0.0546], ["H", "2a", 0.069, 0.8696, 0.4466], ["H", "2a", 0.1139, 0.36, 0.1334], ["H", "2a", 0.166, 0.1659, 0.3043], ["H", "2a", 0.1864, 0.0158, 0.562], ["H", "2a", 0.2218, 0.4434, 0.8036], ["H", "2a", 0.1968, 0.9721, 0.8359], ["H", "2a", 0.27, 0.4997, 0.1055], ["H", "2a", 0.2289, 0.4989, 0.4506], ["H", "2a", 0.2838, 0.8134, 0.8167], ["H", "2a", 0.3249, 0.3125, 0.0742], ["H", "2a", 0.3068, 0.3409, 0.5736], ["H", "2a", 0.359, 0.8098, 0.4637], ["H", "2a", 0.3651, 0.3653, 0.3745], ["H", "2a", 0.4051, 0.2106, 0.822], ["H", "2a", 0.4569, 0.0871, 0.5308], ["H", "2a", 0.466, 0.6551, 0.0239], ["Ni", "2a", 0.2699, 0.8711, 0.1366], ["C", "2a", 0.0662, 0.2467, 0.8222], ["C", "2a", 0.0729, 0.0737, 0.31], ["C", "2a", 0.1231, 0.4033, 0.8767], ["C", "2a", 0.1601, 0.9631, 0.4396], ["C", "2a", 0.2147, 0.3933, 0.0595], ["C", "2a", 0.3424, 0.4224, 0.4861], ["C", "2a", 0.4803, 0.5928, 0.7134], ["C", "2a", 0.4848, 0.0065, 0.4383], ["O", "2a", 0.092, 0.7054, 0.1655], ["O", "2a", 0.1842, 0.1633, 0.7789], ["O", "2a", 0.2075, 0.8709, 0.8802], ["O", "2a", 0.3774, 0.7029, 0.6857], ["O", "2a", 0.4495, 0.0459, 0.1424], ["O", "2a", 0.4637, 0.708, 0.1281]], "relaxed_in": "r²SCAN+rVV10", "starting_structure": "a measured one from the Crystallography Open Database"}, "values": {"sites": {"N1": {"Vzz_1e21_V_per_m2": -7.68, "asymmetry": 0.29, "Vzz_axis": "at 66° to the line to its nearest atom, an H", "isotope": "14N", "quadrupole_coupling_size_MHz": 3.8, "highest_NQR_line_MHz": 3.12}, "N2": {"Vzz_1e21_V_per_m2": -7.62, "asymmetry": 0.38, "Vzz_axis": "at 63° to the line to its nearest atom, an H", "isotope": "14N", "quadrupole_coupling_size_MHz": 3.76, "highest_NQR_line_MHz": 3.18}, "H1": {"Vzz_1e21_V_per_m2": 2.59, "asymmetry": 0.05, "isotope": "2H", "quadrupole_coupling_size_MHz": 0.179, "highest_NQR_line_MHz": 0.137}, "H2": {"Vzz_1e21_V_per_m2": 3.31, "asymmetry": 0.13, "isotope": "2H", "quadrupole_coupling_size_MHz": 0.229, "highest_NQR_line_MHz": 0.179}, "H3": {"Vzz_1e21_V_per_m2": 2.71, "asymmetry": 0.05, "isotope": "2H", "quadrupole_coupling_size_MHz": 0.187, "highest_NQR_line_MHz": 0.143}, "H4": {"Vzz_1e21_V_per_m2": 2.73, "asymmetry": 0.03, "isotope": "2H", "quadrupole_coupling_size_MHz": 0.189, "highest_NQR_line_MHz": 0.143}, "H5": {"Vzz_1e21_V_per_m2": 2.73, "asymmetry": 0.05, "isotope": "2H", "quadrupole_coupling_size_MHz": 0.188, "highest_NQR_line_MHz": 0.143}, "H6": {"Vzz_1e21_V_per_m2": 2.6, "asymmetry": 0.05, "isotope": "2H", "quadrupole_coupling_size_MHz": 0.179, "highest_NQR_line_MHz": 0.137}, "H7": {"Vzz_1e21_V_per_m2": 2.68, "asymmetry": 0.06, "isotope": "2H", "quadrupole_coupling_size_MHz": 0.185, "highest_NQR_line_MHz": 0.142}, "H8": {"Vzz_1e21_V_per_m2": 3.32, "asymmetry": 0.14, "isotope": "2H", "quadrupole_coupling_size_MHz": 0.23, "highest_NQR_line_MHz": 0.18}, "H9": {"Vzz_1e21_V_per_m2": 2.75, "asymmetry": 0.06, "isotope": "2H", "quadrupole_coupling_size_MHz": 0.19, "highest_NQR_line_MHz": 0.145}, "H10": {"Vzz_1e21_V_per_m2": 2.78, "asymmetry": 0.03, "isotope": "2H", "quadrupole_coupling_size_MHz": 0.192, "highest_NQR_line_MHz": 0.146}, "H11": {"Vzz_1e21_V_per_m2": 3.12, "asymmetry": 0.14, "isotope": "2H", "quadrupole_coupling_size_MHz": 0.216, "highest_NQR_line_MHz": 0.17}, "H12": {"Vzz_1e21_V_per_m2": 2.79, "asymmetry": 0.05, "isotope": "2H", "quadrupole_coupling_size_MHz": 0.193, "highest_NQR_line_MHz": 0.147}, "H13": {"Vzz_1e21_V_per_m2": 2.73, "asymmetry": 0.03, "isotope": "2H", "quadrupole_coupling_size_MHz": 0.188, "highest_NQR_line_MHz": 0.143}, "H14": {"Vzz_1e21_V_per_m2": 3.17, "asymmetry": 0.15, "isotope": "2H", "quadrupole_coupling_size_MHz": 0.219, "highest_NQR_line_MHz": 0.173}, "H15": {"Vzz_1e21_V_per_m2": 2.8, "asymmetry": 0.03, "isotope": "2H", "quadrupole_coupling_size_MHz": 0.193, "highest_NQR_line_MHz": 0.147}, "H16": {"Vzz_1e21_V_per_m2": 3.07, "asymmetry": 0.14, "isotope": "2H", "quadrupole_coupling_size_MHz": 0.212, "highest_NQR_line_MHz": 0.166}, "H17": {"Vzz_1e21_V_per_m2": 2.59, "asymmetry": 0.06, "isotope": "2H", "quadrupole_coupling_size_MHz": 0.179, "highest_NQR_line_MHz": 0.137}, "H18": {"Vzz_1e21_V_per_m2": 3.52, "asymmetry": 0.12, "isotope": "2H", "quadrupole_coupling_size_MHz": 0.243, "highest_NQR_line_MHz": 0.19}, "Ni": {"Vzz_1e21_V_per_m2": -1.42, "asymmetry": 0.21, "isotope": "61Ni", "quadrupole_coupling_size_MHz": 5.58, "highest_NQR_line_MHz": 2.81}, "C1": {"Vzz_1e21_V_per_m2": 4.06, "asymmetry": 0.38}, "C2": {"Vzz_1e21_V_per_m2": 2.63, "asymmetry": 0.22}, "C3": {"Vzz_1e21_V_per_m2": 2.4, "asymmetry": 0.2}, "C4": {"Vzz_1e21_V_per_m2": 2.72, "asymmetry": 0.32}, "C5": {"Vzz_1e21_V_per_m2": 1.45, "asymmetry": 0.24}, "C6": {"Vzz_1e21_V_per_m2": 1.15, "asymmetry": 0.21}, "C7": {"Vzz_1e21_V_per_m2": 3.94, "asymmetry": 0.4}, "C8": {"Vzz_1e21_V_per_m2": 2.24, "asymmetry": 0.22}, "O1": {"Vzz_1e21_V_per_m2": -11.2, "asymmetry": 0.66, "isotope": "17O", "quadrupole_coupling_size_MHz": 6.91, "highest_NQR_line_MHz": 1.93}, "O2": {"Vzz_1e21_V_per_m2": -11.7, "asymmetry": 0.68, "isotope": "17O", "quadrupole_coupling_size_MHz": 7.23, "highest_NQR_line_MHz": 2.02}, "O3": {"Vzz_1e21_V_per_m2": -13.0, "asymmetry": 0.72, "isotope": "17O", "quadrupole_coupling_size_MHz": 8.05, "highest_NQR_line_MHz": 2.23}, "O4": {"Vzz_1e21_V_per_m2": -12.2, "asymmetry": 0.57, "isotope": "17O", "quadrupole_coupling_size_MHz": 7.54, "highest_NQR_line_MHz": 2.14}, "O5": {"Vzz_1e21_V_per_m2": -9.88, "asymmetry": 0.9, "isotope": "17O", "quadrupole_coupling_size_MHz": 6.12, "highest_NQR_line_MHz": 1.64}, "O6": {"Vzz_1e21_V_per_m2": -14.1, "asymmetry": 0.6, "isotope": "17O", "quadrupole_coupling_size_MHz": 8.7, "highest_NQR_line_MHz": 2.46}}}, "ground_state": {"method": "r²SCAN+rVV10", "program": "our DFT code", "energy_above_hull_meV_per_atom": 86, "magnetic_order": "ferromagnetic", "kind_of_order_is_decided_in_this_method": false}, "notes_on_the_results": {"notes": ["By Löwdin's projections, N1's p orbital along the axis of Vzz holds 1.65 electrons, and the two across it 1.22 each on average; N2's p orbital along the axis of Vzz holds 1.65 electrons, and the two across it 1.22 each on average. These counts move charge from anions to cations, so they compare only between sites with like neighbours, and to about 0.03 electron. In our tests such counts followed large changes of a gradient, but not always those of about 10%.", "Where the asymmetry is near 1, Vzz's sign and axis say little.", "The remaining notes are on the crystal's structure and ground state.", "The magnetic order is undecided, since the lowest states are too close to rank with confidence.", "The gap depends on the order: in r²SCAN+rVV10 and on the same k-points, another state, with opposed spins and no net moment, has a gap that is 0.08 eV wider."]}, "run_times": {"this_property": ["Our DFT code, r²SCAN+rVV10 single point with electric field gradients (70 atoms, 72 k-points, spin-polarised): 76 s on 16 vCPUs (AMD EPYC).", "Our DFT code, r²SCAN+rVV10 single point (70 atoms, 72 k-points, spin-polarised): 4.5 min on 16 vCPUs (Intel Xeon).", "Together these used 92 vCPU-minutes."]}}